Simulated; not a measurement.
{"formula": "FeZn2", "space_group": "I4_1/amd", "property": "magnetic ground state among collinear orders", "method": {"name": "r²SCAN", "program": "dft", "known_error": "On metals of V to Ni other than oxides and halides in our tests, it told rightly whether a magnet has a net moment or is an antiferromagnet in 82 of 96, made strong magnets' net moments 14% too large on average, and gave moments to 13 of 22 that have no magnetic order. Its competing phases and elements may have used any of our builds. Put on one zero, their energies agreed within 0.13 meV per atom in nine of ten, but about one magnetic run in fifty ended in another state."}, "notes": ["The moments are spins alone, and a site's is that within a sphere whose radius is about 0.4 of its atom's shortest bond.", "A label such as Zn1 counts that element's sites, in the structure's order.", "Moments that are too large can reverse the polarisation's sign, as they do in iron.", "r²SCAN puts the magnetic metals Cr, Fe and Co too low in energy beside many of their compounds, so one that has been made can seem unstable, most of all where that element is among its competing phases.", "In our tests r²SCAN made most magnetic metals' net moments too large, a few by over half. A weak moment can be several times too large, and even a large one may not be real."], "caution": "Some of these results are doubtful; see the notes after them.", "structure": {"origin_choice": 2, "cell": {"a": 3.758, "c": 22.056}, "sites": [["Fe", "8e", 0, 0.25, 0.2902], ["Zn", "8e", 0, 0.25, 0.126], ["Zn", "8e", 0, 0.25, 0.7908]], "relaxed_in": "r²SCAN", "starting_structure": "a calculated one from the Alexandria database"}, "values": {"magnetic_order": "ferromagnetic", "kind_of_order_is_decided_in_this_method": true, "net_moment_μB_per_formula_unit": 2.6, "magnetisation_T": 0.78, "site_moments_μB": {"Fe": 2.8, "Zn1": -0.05, "Zn2": -0.06}, "spin_polarisation_at_fermi_level_percent": -32, "list_of_orders": [{"order": "parallel spins", "energy_meV_per_magnetic_atom": 0}, {"order": "spins opposed in none of the Fe–Fe pairs at 2.58 Å and all at 3.74 Å", "energy_meV_per_magnetic_atom": 70}, {"order": "spins opposed in 1/4 of the Fe–Fe pairs at 2.58 Å and none at 3.74 Å", "energy_meV_per_magnetic_atom": 110}, {"order": "spins opposed in 1/4 of the Fe–Fe pairs at 2.58 Å and all at 3.74 Å", "energy_meV_per_magnetic_atom": 120}, {"order": "spins opposed in all of the Fe–Fe pairs at 2.58 Å and none at 3.74 Å", "energy_meV_per_magnetic_atom": 226}]}, "ground_state": {"method": "r²SCAN", "program": "dft", "energy_above_hull_meV_per_atom": 23}, "notes_on_the_results": {"notes": ["By their coarse meshes of k-points, the list's energies can be several meV off.", "The polarisation is averaged over about 0.1 eV, and is negative since it favours the minority spin.", "Another structure of this formula, one from OQMD in space group Cmcm, lies 15 meV per atom below the crystal.", "This is the lowest state found from 11 collinear starts. The list's distances and energies, per Fe, are from rougher runs with fewer k-points, on the structure relaxed from parallel spins. With the two compared states relaxed and with the full k-points, the best other state lies 50 meV per Fe higher. The list leaves out further states, from +158 up.", "The best other state, which lay at +70 meV per Fe in the rougher runs, has relaxed into a structure that differs from the ground state's by a strain of up to 4.3%. A start with parallel spins that is relaxed from there reaches no clearly lower form."]}}